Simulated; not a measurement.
{"series": "the step the O vacancy + H₂ → 2 H on its cations, at the O vacancy of ZnO in a stack of amorphous Al₂O₃ on ZnO(11-20), by its depth at interface 1, ZnO(11-20) under amorphous Al₂O₃", "what_changes": "its depth, and with it the local bonds and strain, which differ from site to site", "about": "These values are gathered from the members' own records, and the series may have further members that aren't given here. A pair of members is compared in the methods that have both. The methods disagree on it if two put it in opposite orders, each by more than any stated margin, and it's otherwise too close to tell if one is within that margin. Signs are counted likewise. A percentage is null where the mean size is within the margin. Agreement between methods doesn't show that they're right.", "quantities": [{"quantity": "the barrier from the start, in eV", "methods_and_checks": ["Plane-wave PAW DFT, with waves that fade out about a cutoff of 510 eV and end at 561, the one k-point (¼, ¼, ¼) and 0.01 eV of Gaussian smearing. A learned potential proposed each route, and r²SCAN and HSE06 each relaxed its ends and its elastic band, unless a member's note says otherwise. The other hybrids are single points on HSE06's path, and the other functionals on r²SCAN's. Each member has its own lowest route, so the partner atoms can differ, as well as what the series changes. A route has a start and an end. Each is this route's own local minimum, with the reactants or the products side by side, and their lowest form can lie well under it. A site alone was relaxed once from the clean stack's structure, with no search for lower forms. Against 10 measured activation energies of H₂'s reaction with dangling bonds and of the H's loss, with zero-point terms, HSE06 was 0.35 eV off on average (16% of their size). That missed our marks, but beat predicting no change between like cases. The others' mean misses were: HISS 0.36 eV (17%), r²SCAN 0.39 eV (18%). At the Si and Ge of a channel, its barriers counted from H₂ in the gas were on average 0.33 eV too low (21%), and its energies to free an H atom 0.48 eV too high (18%). Some of the measured barriers count from H₂ dissolved in the oxide, which could move that first error by 0.1 eV (6%) either way. Those are all in Si, SiGe, SiC or SiO₂, and no other material's, passivant's or step's energy was checked. On amorphous Al₂O₃ on ZnO(11-20): The disorder of so small a cell leaves a built-in field of about 0.7 V/nm in the film, in HSE06, which shifts its levels with depth."], "members": [{"member": "at a depth of 0.5 Å (O203, which was bonded to three Zn and one Al)", "note": "In HSE06 and r²SCAN the start's H₂ is stretched, so it is bound to the site and not free. The two paths differ in whether Al146–O209, Al152–O246 and Al164–O209 change, so some of the functionals' spread may come from that.", "HSE06": 0.74, "HISS": 0.78, "r²SCAN": 0.71, "r²SCAN+rVV10": 0.71, "RPBE": 0.81}, {"member": "at a depth of 2.3 Å (O110, which was bonded to four Zn)", "note": "In HSE06 the path passes a well of at least 0.30 eV, so it is more than one step, and only one of its tops was climbed. In r²SCAN the path passes a well of at least 0.28 eV, so it is more than one step, and only one of its tops was climbed.", "HSE06": 0.27, "HISS": 0.28, "r²SCAN": 0.23, "r²SCAN+rVV10": 0.23, "RPBE": 0.34}, {"member": "at a depth of 3.8 Å (O96, which was bonded to four Zn)", "note": "The two paths differ in whether Zn42–Zn52 changes, so some of the functionals' spread may come from that.", "HSE06": 0.35, "HISS": 0.38, "r²SCAN": 0.24, "r²SCAN+rVV10": 0.25, "RPBE": 0.36}, {"member": "at a depth of 5.5 Å (O71, which was bonded to four Zn)", "HSE06": 0.51, "HISS": 0.54, "r²SCAN": 0.45, "r²SCAN+rVV10": 0.45, "RPBE": 0.58}], "agreement": {"margin": 0.05, "all methods": {"on_each_member's_sign": {"agree": 4, "disagree": 0}, "on_each_pair's_order": {"agree": 5, "disagree": 0, "too_close_to_tell": 1}}, "HISS against HSE06": {"on_each_member's_sign": {"agree": 4, "disagree": 0}, "on_each_pair's_order": {"agree": 6, "disagree": 0}, "mean_difference": 0.0275, "mean_absolute_difference_as_percent_of_the_mean_size": 5.9, "mean_absolute_difference_in_changes_between_members_as_percent_of_their_mean_size": 5.7}, "r²SCAN against HSE06": {"on_each_member's_sign": {"agree": 4, "disagree": 0}, "on_each_pair's_order": {"agree": 5, "disagree": 0, "too_close_to_tell": 1}, "mean_difference": -0.06, "mean_absolute_difference_as_percent_of_the_mean_size": 12.8, "mean_absolute_difference_in_changes_between_members_as_percent_of_their_mean_size": 16.6}, "r²SCAN+rVV10 against HSE06": {"on_each_member's_sign": {"agree": 4, "disagree": 0}, "on_each_pair's_order": {"agree": 5, "disagree": 0, "too_close_to_tell": 1}, "mean_difference": -0.0575, "mean_absolute_difference_as_percent_of_the_mean_size": 12.3, "mean_absolute_difference_in_changes_between_members_as_percent_of_their_mean_size": 14.6}, "RPBE against HSE06": {"on_each_member's_sign": {"agree": 4, "disagree": 0}, "on_each_pair's_order": {"agree": 5, "disagree": 0, "too_close_to_tell": 1}, "mean_difference": 0.055, "mean_absolute_difference_as_percent_of_the_mean_size": 11.8, "mean_absolute_difference_in_changes_between_members_as_percent_of_their_mean_size": 11.5}}}, {"quantity": "the reverse barrier, in eV", "methods_and_checks": ["Plane-wave PAW DFT, with waves that fade out about a cutoff of 510 eV and end at 561, the one k-point (¼, ¼, ¼) and 0.01 eV of Gaussian smearing. A learned potential proposed each route, and r²SCAN and HSE06 each relaxed its ends and its elastic band, unless a member's note says otherwise. The other hybrids are single points on HSE06's path, and the other functionals on r²SCAN's. Each member has its own lowest route, so the partner atoms can differ, as well as what the series changes. A route has a start and an end. Each is this route's own local minimum, with the reactants or the products side by side, and their lowest form can lie well under it. A site alone was relaxed once from the clean stack's structure, with no search for lower forms. Against 10 measured activation energies of H₂'s reaction with dangling bonds and of the H's loss, with zero-point terms, HSE06 was 0.35 eV off on average (16% of their size). That missed our marks, but beat predicting no change between like cases. The others' mean misses were: HISS 0.36 eV (17%), r²SCAN 0.39 eV (18%). At the Si and Ge of a channel, its barriers counted from H₂ in the gas were on average 0.33 eV too low (21%), and its energies to free an H atom 0.48 eV too high (18%). Some of the measured barriers count from H₂ dissolved in the oxide, which could move that first error by 0.1 eV (6%) either way. Those are all in Si, SiGe, SiC or SiO₂, and no other material's, passivant's or step's energy was checked. On amorphous Al₂O₃ on ZnO(11-20): The disorder of so small a cell leaves a built-in field of about 0.7 V/nm in the film, in HSE06, which shifts its levels with depth."], "members": [{"member": "at a depth of 0.5 Å (O203, which was bonded to three Zn and one Al)", "note": "In HSE06 and r²SCAN the start's H₂ is stretched, so it is bound to the site and not free. The two paths differ in whether Al146–O209, Al152–O246 and Al164–O209 change, so some of the functionals' spread may come from that.", "HSE06": 1.44, "HISS": 1.59, "r²SCAN": 1.4, "r²SCAN+rVV10": 1.39, "RPBE": 1.38}, {"member": "at a depth of 2.3 Å (O110, which was bonded to four Zn)", "note": "In HSE06 the path passes a well of at least 0.30 eV, so it is more than one step, and only one of its tops was climbed. In r²SCAN the path passes a well of at least 0.28 eV, so it is more than one step, and only one of its tops was climbed.", "HSE06": 1.46, "HISS": 1.67, "r²SCAN": 1.37, "r²SCAN+rVV10": 1.35, "RPBE": 1.19}, {"member": "at a depth of 3.8 Å (O96, which was bonded to four Zn)", "note": "The two paths differ in whether Zn42–Zn52 changes, so some of the functionals' spread may come from that.", "HSE06": 1.69, "HISS": 1.91, "r²SCAN": 1.56, "r²SCAN+rVV10": 1.54, "RPBE": 1.33}, {"member": "at a depth of 5.5 Å (O71, which was bonded to four Zn)", "HSE06": 1.62, "HISS": 1.86, "r²SCAN": 1.51, "r²SCAN+rVV10": 1.49, "RPBE": 1.31}], "agreement": {"margin": 0.05, "all methods": {"on_each_member's_sign": {"agree": 4, "disagree": 0}, "on_each_pair's_order": {"agree": 2, "disagree": 2, "too_close_to_tell": 2}}, "HISS against HSE06": {"on_each_member's_sign": {"agree": 4, "disagree": 0}, "on_each_pair's_order": {"agree": 4, "disagree": 0, "too_close_to_tell": 2}, "mean_difference": 0.205, "mean_absolute_difference_as_percent_of_the_mean_size": 13.2, "mean_absolute_difference_in_changes_between_members_as_percent_of_their_mean_size": 30.8}, "r²SCAN against HSE06": {"on_each_member's_sign": {"agree": 4, "disagree": 0}, "on_each_pair's_order": {"agree": 4, "disagree": 0, "too_close_to_tell": 2}, "mean_difference": -0.0925, "mean_absolute_difference_as_percent_of_the_mean_size": 6.0, "mean_absolute_difference_in_changes_between_members_as_percent_of_their_mean_size": 31.9}, "r²SCAN+rVV10 against HSE06": {"on_each_member's_sign": {"agree": 4, "disagree": 0}, "on_each_pair's_order": {"agree": 4, "disagree": 0, "too_close_to_tell": 2}, "mean_difference": -0.11, "mean_absolute_difference_as_percent_of_the_mean_size": 7.1, "mean_absolute_difference_in_changes_between_members_as_percent_of_their_mean_size": 35.2}, "RPBE against HSE06": {"on_each_member's_sign": {"agree": 4, "disagree": 0}, "on_each_pair's_order": {"agree": 2, "disagree": 1, "too_close_to_tell": 3}, "mean_difference": -0.25, "mean_absolute_difference_as_percent_of_the_mean_size": 16.1, "mean_absolute_difference_in_changes_between_members_as_percent_of_their_mean_size": 103.3}}}, {"quantity": "the reaction energy, in eV", "methods_and_checks": ["Plane-wave PAW DFT, with waves that fade out about a cutoff of 510 eV and end at 561, the one k-point (¼, ¼, ¼) and 0.01 eV of Gaussian smearing. A learned potential proposed each route, and r²SCAN and HSE06 each relaxed its ends and its elastic band, unless a member's note says otherwise. The other hybrids are single points on HSE06's path, and the other functionals on r²SCAN's. Each member has its own lowest route, so the partner atoms can differ, as well as what the series changes. A route has a start and an end. Each is this route's own local minimum, with the reactants or the products side by side, and their lowest form can lie well under it. A site alone was relaxed once from the clean stack's structure, with no search for lower forms. Against 10 measured activation energies of H₂'s reaction with dangling bonds and of the H's loss, with zero-point terms, HSE06 was 0.35 eV off on average (16% of their size). That missed our marks, but beat predicting no change between like cases. The others' mean misses were: HISS 0.36 eV (17%), r²SCAN 0.39 eV (18%). At the Si and Ge of a channel, its barriers counted from H₂ in the gas were on average 0.33 eV too low (21%), and its energies to free an H atom 0.48 eV too high (18%). Some of the measured barriers count from H₂ dissolved in the oxide, which could move that first error by 0.1 eV (6%) either way. Those are all in Si, SiGe, SiC or SiO₂, and no other material's, passivant's or step's energy was checked. On amorphous Al₂O₃ on ZnO(11-20): The disorder of so small a cell leaves a built-in field of about 0.7 V/nm in the film, in HSE06, which shifts its levels with depth."], "members": [{"member": "at a depth of 0.5 Å (O203, which was bonded to three Zn and one Al)", "note": "In HSE06 and r²SCAN the start's H₂ is stretched, so it is bound to the site and not free. The two paths differ in whether Al146–O209, Al152–O246 and Al164–O209 change, so some of the functionals' spread may come from that.", "HSE06": -0.7, "HISS": -0.81, "r²SCAN": -0.69, "r²SCAN+rVV10": -0.68, "RPBE": -0.57}, {"member": "at a depth of 2.3 Å (O110, which was bonded to four Zn)", "note": "In HSE06 the path passes a well of at least 0.30 eV, so it is more than one step, and only one of its tops was climbed. In r²SCAN the path passes a well of at least 0.28 eV, so it is more than one step, and only one of its tops was climbed.", "HSE06": -1.19, "HISS": -1.39, "r²SCAN": -1.14, "r²SCAN+rVV10": -1.12, "RPBE": -0.85}, {"member": "at a depth of 3.8 Å (O96, which was bonded to four Zn)", "note": "The two paths differ in whether Zn42–Zn52 changes, so some of the functionals' spread may come from that.", "HSE06": -1.34, "HISS": -1.53, "r²SCAN": -1.31, "r²SCAN+rVV10": -1.29, "RPBE": -0.97}, {"member": "at a depth of 5.5 Å (O71, which was bonded to four Zn)", "HSE06": -1.11, "HISS": -1.32, "r²SCAN": -1.07, "r²SCAN+rVV10": -1.04, "RPBE": -0.73}], "agreement": {"margin": 0.05, "all methods": {"on_each_member's_sign": {"agree": 4, "disagree": 0}, "on_each_pair's_order": {"agree": 6, "disagree": 0}}, "HISS against HSE06": {"on_each_member's_sign": {"agree": 4, "disagree": 0}, "on_each_pair's_order": {"agree": 6, "disagree": 0}, "mean_difference": -0.177, "mean_absolute_difference_as_percent_of_the_mean_size": 16.4, "mean_absolute_difference_in_changes_between_members_as_percent_of_their_mean_size": 15.5}, "r²SCAN against HSE06": {"on_each_member's_sign": {"agree": 4, "disagree": 0}, "on_each_pair's_order": {"agree": 6, "disagree": 0}, "mean_difference": 0.0325, "mean_absolute_difference_as_percent_of_the_mean_size": 3.0, "mean_absolute_difference_in_changes_between_members_as_percent_of_their_mean_size": 6.5}, "r²SCAN+rVV10 against HSE06": {"on_each_member's_sign": {"agree": 4, "disagree": 0}, "on_each_pair's_order": {"agree": 6, "disagree": 0}, "mean_difference": 0.0525, "mean_absolute_difference_as_percent_of_the_mean_size": 4.8, "mean_absolute_difference_in_changes_between_members_as_percent_of_their_mean_size": 8.5}, "RPBE against HSE06": {"on_each_member's_sign": {"agree": 4, "disagree": 0}, "on_each_pair's_order": {"agree": 6, "disagree": 0}, "mean_difference": 0.305, "mean_absolute_difference_as_percent_of_the_mean_size": 28.1, "mean_absolute_difference_in_changes_between_members_as_percent_of_their_mean_size": 39.0}}}, {"quantity": "the top's height over the separated reactants, with the site neutral, any molecule in the gas and any carrier at the band edge of ZnO, in eV", "methods_and_checks": ["Plane-wave PAW DFT, with waves that fade out about a cutoff of 510 eV and end at 561, the one k-point (¼, ¼, ¼) and 0.01 eV of Gaussian smearing. A learned potential proposed each route, and r²SCAN and HSE06 each relaxed its ends and its elastic band, unless a member's note says otherwise. The other hybrids are single points on HSE06's path, and the other functionals on r²SCAN's. Each member has its own lowest route, so the partner atoms can differ, as well as what the series changes. A route has a start and an end. Each is this route's own local minimum, with the reactants or the products side by side, and their lowest form can lie well under it. A site alone was relaxed once from the clean stack's structure, with no search for lower forms. Against 10 measured activation energies of H₂'s reaction with dangling bonds and of the H's loss, with zero-point terms, HSE06 was 0.35 eV off on average (16% of their size). That missed our marks, but beat predicting no change between like cases. The others' mean misses were: HISS 0.36 eV (17%), r²SCAN 0.39 eV (18%). At the Si and Ge of a channel, its barriers counted from H₂ in the gas were on average 0.33 eV too low (21%), and its energies to free an H atom 0.48 eV too high (18%). Some of the measured barriers count from H₂ dissolved in the oxide, which could move that first error by 0.1 eV (6%) either way. Those are all in Si, SiGe, SiC or SiO₂, and no other material's, passivant's or step's energy was checked. On amorphous Al₂O₃ on ZnO(11-20): The disorder of so small a cell leaves a built-in field of about 0.7 V/nm in the film, in HSE06, which shifts its levels with depth."], "members": [{"member": "at a depth of 0.5 Å (O203, which was bonded to three Zn and one Al)", "note": "In HSE06 and r²SCAN the start's H₂ is stretched, so it is bound to the site and not free. The two paths differ in whether Al146–O209, Al152–O246 and Al164–O209 change, so some of the functionals' spread may come from that.", "HSE06": 1.43, "HISS": 1.35, "r²SCAN": 1.29, "r²SCAN+rVV10": 1.18, "RPBE": 1.99}, {"member": "at a depth of 2.3 Å (O110, which was bonded to four Zn)", "note": "In HSE06 the path passes a well of at least 0.30 eV, so it is more than one step, and only one of its tops was climbed. In r²SCAN the path passes a well of at least 0.28 eV, so it is more than one step, and only one of its tops was climbed.", "HSE06": 2.11, "HISS": 2.12, "r²SCAN": 1.95, "r²SCAN+rVV10": 1.84, "RPBE": 2.65}, {"member": "at a depth of 3.8 Å (O96, which was bonded to four Zn)", "note": "The two paths differ in whether Zn42–Zn52 changes, so some of the functionals' spread may come from that.", "HSE06": 2.21, "HISS": 2.21, "r²SCAN": 2.01, "r²SCAN+rVV10": 1.9, "RPBE": 2.69}, {"member": "at a depth of 5.5 Å (O71, which was bonded to four Zn)", "HSE06": 2.37, "HISS": 2.36, "r²SCAN": 2.19, "r²SCAN+rVV10": 2.08, "RPBE": 2.93}], "agreement": {"margin": 0.05, "all methods": {"on_each_member's_sign": {"agree": 4, "disagree": 0}, "on_each_pair's_order": {"agree": 5, "disagree": 0, "too_close_to_tell": 1}}, "HISS against HSE06": {"on_each_member's_sign": {"agree": 4, "disagree": 0}, "on_each_pair's_order": {"agree": 6, "disagree": 0}, "mean_difference": -0.02, "mean_absolute_difference_as_percent_of_the_mean_size": 1.2, "mean_absolute_difference_in_changes_between_members_as_percent_of_their_mean_size": 9.6}, "r²SCAN against HSE06": {"on_each_member's_sign": {"agree": 4, "disagree": 0}, "on_each_pair's_order": {"agree": 6, "disagree": 0}, "mean_difference": -0.17, "mean_absolute_difference_as_percent_of_the_mean_size": 8.4, "mean_absolute_difference_in_changes_between_members_as_percent_of_their_mean_size": 6.8}, "r²SCAN+rVV10 against HSE06": {"on_each_member's_sign": {"agree": 4, "disagree": 0}, "on_each_pair's_order": {"agree": 6, "disagree": 0}, "mean_difference": -0.28, "mean_absolute_difference_as_percent_of_the_mean_size": 13.8, "mean_absolute_difference_in_changes_between_members_as_percent_of_their_mean_size": 6.8}, "RPBE against HSE06": {"on_each_member's_sign": {"agree": 4, "disagree": 0}, "on_each_pair's_order": {"agree": 5, "disagree": 0, "too_close_to_tell": 1}, "mean_difference": 0.535, "mean_absolute_difference_as_percent_of_the_mean_size": 26.4, "mean_absolute_difference_in_changes_between_members_as_percent_of_their_mean_size": 8.9}}}]}